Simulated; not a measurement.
{"formula": "AuSe", "space_group": "C2/m", "property": "relaxed structure and ground state", "method": {"name": "r²SCAN+rVV10", "program": "dft", "spin_orbit_shift_from": {"band gap": "r²SCAN+rVV10+SOC", "formation energy": "r²SCAN+rVV10+SOC"}, "in_general": "The crystal is relaxed with density functional theory in a plane-wave PAW code, using r²SCAN+rVV10, with spin. That is r²SCAN, a meta-GGA functional, with the nonlocal rVV10 term for dispersion forces. DFT starts from a learned potential's guess (PET-MAD or PET-OMat) where that lies near the starting structure, and from the starting structure too where the guess goes far. A few collinear magnetic orders are tried wherever a moment survives, and the relaxation keeps the starting symmetry unless such an order lowers it. All this is at 0 K, for perfectly ordered crystals, without zero-point energy, spin–orbit coupling or a Hubbard U.", "caveats": ["Another known form has the same space group, so a measurement may be of that."]}, "values": {"volume_Å3_per_atom": 23.43, "density_g_per_cm3": 9.78, "formation_energy_eV_per_atom": -0.088, "cohesive_energy_eV_per_atom": 3.35, "band_gap_eV": 0.0, "formation_energy_with_spin_orbit_eV_per_atom": -0.081, "band_gap_with_spin_orbit_eV": 0.0, "magnetic_order": "none"}, "structure": {"cell": {"a": 8.332, "b": 3.685, "c": 6.345, "beta": 105.82}, "sites": [["Au", "2a", 0, 0, 0], ["Au", "2d", 0, 0.5, 0.5], ["Se", "4i", 0.1594, 0, 0.7312]], "relaxed_in": "r²SCAN+rVV10", "starting_structure": "a measured one from the Crystallography Open Database", "before_relaxation": {"space_group": "C2/m", "cell": {"a": 8.355, "b": 3.663, "c": 6.262, "beta": 106.03}, "sites": [["Au", "2a", 0, 0, 0], ["Au", "2d", 0, 0.5, 0.5], ["Se", "4i", 0.162, 0, 0.732]]}}, "measured": ["Measured at an unlisted temperature: a = 8.355 Å, b = 3.663 Å, c = 6.262 Å and β = 106.03° (Rabenau and Schulz, Journal of the Less Common Metals, 1976; COD 1510294). The relaxed volume is 1.8% larger. In the measured cell, the relaxed fractional coordinates put every atom within 0.03 Å of its measured place."], "notes_on_the_results": {"notes": ["Relaxed AuSe: space group C2/m, 4 atoms in the primitive cell, 23.43 Å³ per atom, 9.78 g/cm³", "Neighbours: Au1 has 6 Se (2 at 2.43 and 4 at 3.42 Å, the nearest two 180° apart). Au2 has 4 Se at 2.50 Å [AuSe₄ square, angles 85 to 95°]. Se has 5 Au (1 at 2.43, 2 at 2.50 and 2 at 3.42 Å). The shortest Au–Au distance is 3.67 Å.", "The strongest bonds, judged by their lengths, form layers, and the shortest contact between those is Au–Se at 3.42 Å.", "Formation energy: −0.088 eV per atom, from fcc Au (space group Fm-3m) and trigonal Se (space group P3_121).", "Magnetism: no moments. No lower state came from starting with parallel spins.", "Band gap (r²SCAN+rVV10): none, as the valence and conduction bands overlap, by at least 0.09 eV. The density of states at the Fermi level, averaged over about 0.1 eV, is 0.04 per eV per atom.", "Band gap in r²SCAN+rVV10, with spin–orbit coupling: none, as the valence and conduction bands overlap by at least 0.09 eV. Without it there is none, as they overlap by at least 0.09 eV. The two overlaps come from different k-points, so a change in them needn't all be the coupling's. The coupling raises the density of states at the Fermi level by 0.01 per eV per atom, to 0.05.", "In r²SCAN+rVV10 the coupling raises the formation energy by 0.007 eV per atom, to −0.081."]}, "run_times": {"this_calculation": ["r²SCAN+rVV10 single point, 5 runs (4 atoms): from 5 s (400 k-points, light settings) to 10 s (400 k-points, spin-polarised, light settings) on 4 vCPUs (AMD EPYC), summing to 38 s.", "r²SCAN+rVV10 relaxation (4 atoms, 192 k-points, 8 steps): 23 s on 4 vCPUs (AMD EPYC).", "r²SCAN+rVV10 relaxation (4 atoms, 2,400 k-points, 6 steps): 17 s on 16 vCPUs (AMD EPYC).", "r²SCAN+rVV10 single point with band energies, 2 runs (4 atoms, 480 k-points): 6 s (bands at 614 k-points) and 16 s (bands at 2,360 k-points) on 16 vCPUs (AMD EPYC).", "r²SCAN+rVV10 single point with band energies, 3 runs (4 atoms, 480 k-points): from 8 s (bands at 26 k-points) to 10 s (bands at 54 k-points) on 4 vCPUs (AMD EPYC), summing to 28 s.", "r²SCAN+rVV10 single point with density of states (4 atoms, 1,600 k-points): 11 s on 16 vCPUs (AMD EPYC).", "r²SCAN+rVV10+SOC single point with density of states (4 atoms, 1,600 k-points): 20 s on 16 vCPUs (AMD EPYC).", "r²SCAN+rVV10+SOC single point with band energies (4 atoms, 1,600 k-points, bands at 13 k-points): 16 s on 16 vCPUs (AMD EPYC).", "Together these used 29 vCPU-minutes."]}}